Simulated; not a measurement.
{"formula": "Ba3Zn2", "space_group": "P4/mmm", "property": "magnetic moments under pressure", "method": {"name": "r²SCAN, from cells of slightly less and more volume with the shape and atoms relaxed, at 0 K", "program": "dft", "known_error": "In our tests of r²SCAN on three strongly magnetic metals, the net moment's fall with pressure was within 12% of the measured one in two of them, but three times too small in YFe₂, and in 29 crystals whose d ln m/d ln V was 1 or more, another meta-GGA found no magnetic order in half, and typically differed by a factor of two in the rest."}, "caution": "The crystal's structure or ground state is in some doubt; see the notes after the results.", "values": {"log_moment_slope_with_log_volume": 1.65, "hydrostatic_bulk_modulus_GPa": 16.5}, "structure": {"cell": {"a": 4.117, "c": 23.521}, "sites": [["Ba", "1a", 0, 0, 0], ["Ba", "1d", 0.5, 0.5, 0.5], ["Ba", "2g", 0, 0, 0.1736], ["Ba", "2g", 0, 0, 0.3421], ["Zn", "2h", 0.5, 0.5, 0.0853], ["Zn", "2h", 0.5, 0.5, 0.2613]], "relaxed_in": "r²SCAN", "starting_structure": "a calculated one from the Alexandria database"}, "ground_state": {"method": "r²SCAN", "program": "dft", "energy_above_hull_meV_per_atom": 36, "magnetic_order": "ferromagnetic", "kind_of_order_is_decided_in_this_method": false}, "notes_on_the_results": {"notes": ["With 2% less and more volume (steps of 0.02 in ln V), and the shape and atoms relaxed, in the same magnetic order, the pressure changes by +0.34 and −0.32 GPa, which is a bulk modulus of 16.5 GPa. Each 1% of volume changes a by 0.31% and c by 0.37%.", "The integral of the spin density's size, which is 0.14 μB per atom, changes by −3.29% when squeezed and by +3.31% when stretched, so d ln m/d ln V is 1.65. The net moment changes by −0.017 and +0.017 μB per formula unit.", "The remaining notes are on the crystal's structure and ground state.", "The magnetic order is undecided, since a rougher run with opposed spins, which are slight within the atomic spheres, ended near or below parallel spins and wasn't followed up. DFT often gives a metal weak moments that the real one lacks, so this one's may not be real."]}, "run_times": {"this_property": ["r²SCAN relaxation in a fixed cell, 5 runs (10 atoms, 288 k-points, spin-polarised): from 31 s (1 step) to 59 s (3 steps) on 16 vCPUs (AMD EPYC), summing to 3.8 min."]}}